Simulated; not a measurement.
{"material": "amorphous La₅₀Al₄₀Hf₁₀ oxynitride with 31% N", "nominal_atomic_percent": {"Al": 17.08, "Hf": 4.27, "La": 21.35, "N": 17.76, "O": 39.54}, "how_its_cells_were_made": "The learned potential PET-MAD-S 1.6 cooled 6 melts of about 100 atoms (starting temperature 3800 to 4300 K) at 85 to 94 K/ps, with its pressure corrected to DFT's, to 45% of their starting temperature, and then to 300 K in a few ps. VASP, in r²SCAN+rVV10 without spin, then relaxed each glass's atoms and volume at 0 K. Springs kept the hot anions from pairing. So fast a quench leaves more disorder than a real glass has, and the composition may really crystallise or unmix.", "cell": "Number 5 of 6. One cell's values scatter about the glass's.", "atoms_in_the_cell": {"Al": 18, "Hf": 4, "La": 22, "N": 18, "O": 41}, "structure": {"method": "A learned potential's quench, last relaxed in r²SCAN+rVV10 by our DFT code.", "cubic_cell_side_angstrom": 11.469, "positions_angstrom": {"Al": [[4.24, 4.78, 8.93], [8.98, 2.57, 1.46], [3.66, 3.5, 1.99], [3.67, 1.51, 9.61], [5.28, 6.05, 1.78], [3.89, 5.81, 4.3], [2.57, 5.34, 6.36], [8.47, 10.29, 3.2], [8.16, 5.42, 2.42], [2.0, 6.2, 2.42], [0.1, 1.93, 6.15], [5.66, 2.1, 7.79], [1.45, 7.79, 4.55], [6.42, 6.6, 10.19], [8.94, 1.38, 4.37], [2.01, 4.76, 11.2], [8.62, 11.42, 11.45], [11.09, 10.82, 1.49]], "Hf": [[11.1, 4.31, 8.23], [0.99, 10.35, 9.93], [8.01, 5.07, 8.19], [2.82, 0.98, 0.7]], "La": [[8.48, 7.21, 5.19], [11.2, 5.18, 5.04], [5.69, 0.87, 2.2], [3.2, 2.06, 5.23], [0.13, 2.15, 10.44], [5.41, 7.36, 7.31], [10.9, 7.97, 2.17], [6.24, 3.29, 11.1], [0.53, 2.93, 2.52], [2.88, 8.54, 0.49], [9.34, 8.7, 9.15], [7.33, 8.56, 1.17], [6.59, 3.9, 5.13], [1.92, 10.87, 3.53], [10.69, 9.96, 5.79], [8.98, 1.69, 8.17], [2.79, 10.41, 7.17], [5.55, 10.46, 9.5], [6.39, 11.3, 5.72], [1.52, 6.85, 9.09], [9.88, 5.4, 11.07], [4.61, 9.02, 3.62]], "N": [[2.04, 0.71, 10.23], [4.69, 1.06, 11.19], [2.33, 3.2, 0.67], [11.43, 2.37, 7.91], [0.53, 9.66, 0.32], [0.56, 4.59, 10.04], [2.56, 9.21, 9.46], [3.24, 1.9, 2.9], [8.16, 6.61, 9.63], [2.17, 6.16, 4.79], [6.56, 10.19, 2.96], [0.99, 5.39, 7.18], [9.26, 10.56, 1.47], [1.99, 8.09, 2.79], [4.53, 3.01, 8.97], [9.21, 3.79, 9.3], [3.71, 5.33, 2.51], [8.77, 11.09, 4.82]], "O": [[7.1, 3.27, 7.47], [0.77, 0.72, 1.57], [7.01, 5.89, 6.45], [11.1, 7.63, 4.71], [8.11, 4.07, 1.32], [9.74, 2.01, 2.95], [3.48, 10.69, 1.71], [9.82, 1.99, 5.78], [11.36, 10.01, 8.21], [8.76, 8.52, 3.29], [0.89, 3.04, 4.98], [6.77, 0.67, 8.11], [8.93, 8.73, 6.88], [4.11, 0.57, 8.15], [7.23, 1.88, 4.1], [4.88, 7.15, 4.93], [7.57, 10.17, 10.73], [3.63, 5.9, 7.66], [8.92, 6.7, 1.41], [6.06, 5.77, 0.23], [0.42, 5.38, 2.69], [1.75, 6.35, 0.61], [10.92, 7.32, 9.91], [5.38, 3.27, 1.66], [9.63, 5.35, 6.98], [6.56, 5.87, 3.0], [5.63, 8.12, 9.85], [1.09, 0.47, 5.77], [7.82, 1.47, 0.62], [4.04, 11.13, 4.88], [1.8, 9.21, 5.48], [9.78, 0.47, 10.2], [5.91, 5.38, 9.0], [4.02, 4.4, 5.43], [3.31, 5.43, 10.23], [8.93, 5.16, 4.0], [11.28, 10.16, 3.2], [5.04, 7.84, 1.62], [5.24, 9.63, 7.12], [5.36, 1.98, 6.04], [10.47, 3.12, 0.71]]}}, "density": {"method": "The volume that VASP's r²SCAN+rVV10 gave after the learned potential's quench.", "known_error": "It was 4% from the measured density (root mean square) in 45 oxide glasses and dense films.", "g_per_cm3": 5.68}, "thermal_conductivity": {"method": "Calculated by the harmonic theory of Allen and Feldman, in r²SCAN+rVV10 without spin, by our plane-wave PAW DFT code. That relaxed the cell's atoms again at its volume, to 0.003 eV/Å, and found its force constants by perturbation theory, at 500 eV and Γ. They were interpolated to 4×4×4 wavevectors, with the long-ranged forces of the Born charges. A mode's diffusivity sums its couplings to the others by the heat flux, and we gave that sum's delta function a Gaussian's standard deviation of 1 meV, which is four spacings of the lower half of the modes. The modes have Bose–Einstein statistics, and the structure is frozen at every temperature. Anharmonicity, the long free paths of sound waves, any electrons' heat and a film's interfaces are left out.", "known_error": "It usually reads low, and it failed its check on films. For about 55 bulk oxide glasses at room temperature, it gave a median 0.8 of the measured value, and 0.65 to 1.1 for eight in ten. About a quarter of those were measured as diffusivities, which we multiplied by our own heat capacities. For 19 oxide and nitride films the median was 0.8 too, but that range was 0.5 to 1.6, and it predicted the changes between one laboratory's films no better than assuming none. In–Zn and In–Ga–Zn oxides read 0.45 to 0.75, and no oxide of Hf or Zr could be checked. Other temperatures are nearly unchecked, and the cold values can be much lower still, as Si₃N₄'s was at 100 K.", "at_300_k_w_per_m_k": 0.739, "along_x_y_and_z_at_300_k_w_per_m_k": [0.723, 0.733, 0.763], "by_temperature_w_per_m_k": {"100 K": 0.372, "150 K": 0.514, "200 K": 0.616, "250 K": 0.689, "300 K": 0.739, "400 K": 0.802, "500 K": 0.837, "600 K": 0.858}}, "dielectric_response": {"method": "Perturbation theory in r²SCAN+rVV10 by our DFT code, on a shifted 2×2×2 mesh, with the ions' part from the harmonic modes at Γ. One soft mode can dominate that part in a cell.", "known_error": "These weren't themselves checked against measurements. In 356 oxide cells both constants were a median 2% above those of a method in VASP, whose static constant erred by about 25% against measured oxides. That one was 1.6 to 1.8 times too high for five of nine films with much La or Zr, and only 0.4 to 0.6 of the four highest measured constants, those of Nb₂O₅, SrTa₂O₆, LaLuO₃ and a bismuth borate.", "electronic_dielectric_constant": 4.52, "static_dielectric_constant": 22.3, "mean_born_charges_e": {"Al": 2.65, "Hf": 3.83, "La": 4.03, "N": -2.84, "O": -2.45}}, "run_times": ["r²SCAN+rVV10 relaxation, perturbation theory with a field and Allen–Feldman sums in our DFT code (103 atoms): 606 s on 16 vCPUs (AMD EPYC)."]}